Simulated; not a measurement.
{"film": "amorphous Ta₂O₅", "gas": "N₂", "method": "Plane-wave PAW DFT in VASP 6.6.1, at Γ, in fixed periodic cells with one neutral molecule or atom of the gas. The learned potential PET-MAD-S 1.6, with D3, proposed the sites and paths, and chose the optimiser's steps. Any structure here was then relaxed on r²SCAN+rVV10's own forces, with a cutoff of 400 eV and VASP's standard PAW datasets for most non-metals. Those settings also gave the vibrations, and leave multiple bonds such as N₂'s about 1% too long. Energies are single points at those structures, with more accurate datasets and a cutoff of 600 eV, in r²SCAN+rVV10, rev-vdW-DF2, PBE0-D3(BJ) and r²SCAN. The last lacks long-range dispersion, and any of them may prefer another site or path than the first's. Spin is assumed to be absent. Energies have no zero-point or thermal term, unless they say so.", "cells": "The film is modelled by 6 periodic cells, with no surface, which were chosen from 8 for a low energy and a wide gap. First the learned potential PET-MAD-S 1.6 quenched them from the melt at a median of about 70 K/ps, with springs to keep hot anions from pairing. r²SCAN, in an earlier build of our DFT code, then aged each by keeping whichever of over 100 local disturbances lowered it, and r²SCAN+rVV10 relaxed it to zero stress. This case tried 5 of them, with their atoms relaxed again in VASP.", "check_against_measurements": "This case has no verdict of its own. r²SCAN+rVV10's medians, with zero-point energy, were compared with measurements by marks that were set beforehand. Plain, melt-quenched amorphous SiO₂ passes, against silica glass. For He, Ne, H₂, O₂, Ar and N₂ the barriers to diffusion are off by 0.11 eV (14%) on average, and the permeabilities, at 200 to 1,000 °C, by a factor of 5. With Kr too, the permeabilities' activation energies are off by 0.16 eV (19%). Ar's barriers are too high, and O₂'s and N₂'s too low. SiO₂ of ordinary density that was built by bond switching is too open: its permeabilities are about 30 times too high, and their activation energies just miss their mark of 25%. A looser set of four barriers to diffusion, whose real films may differ from these cells, is off by 44%, and misses its mark of 35%. He's in amorphous ZrSiO₄ is within 1%, and water's is too low by under 10% in SiO₂ and by about a quarter in porous SiCOH, but H₂'s in hydrogenated carbon is six times too high. Against membranes that probably have pores or defects, with no mark, the activation energies of He and H₂ in SiC:H are six to eight times too high, and in the most methylated SiCOH, He's is about 20% too high and CO₂'s a third of the measured one. So a deposited film may pass a gas far more easily than these cells do.", "known_errors": "These are of the barrier to permeation in r²SCAN+rVV10, with percentages of the values' mean size. A case's cells scatter by 0.42 eV (37%) on average, as a standard deviation, so a median of five is itself rough. In cells of 22 films, nearly all of light elements, eight k-points or single points in a second code (our DFT code) each moved it by under 0.01 eV (under 1%) on average. Relaxing at the final settings moved it by 0.02 eV (1%), mostly through one cell that fell by a fifth. In the learned potential, eight copies of the cell with one molecule lowered it by 0.04 eV (3%) on average, and by up to 0.12 eV, in the 20 that converged. A harder search from another seed gave the same value, to 0.03 eV, in 24 of 28 cells, a lower one in two, a higher one in one, and no path in one. ", "film_alone": {"atoms_in_a_cell": {"O": 75, "Ta": 30}, "density_g_per_cm3": 7.72, "median_gap_at_Γ_eV": {"r²SCAN+rVV10": 3.7, "rev-vdW-DF2": 3.28, "PBE0-D3(BJ)": 5.52, "r²SCAN": 3.71}}, "definitions": "A cell's path is the lowest that was found on which the gas can go on without end, in any one direction, through the periodic film. A window is a narrow place between two voids, and a top is a maximum of the energy along a path. The barrier to permeation is the highest top's energy minus the free gas's, and is negative where the whole path lies below that. The barrier to diffusion is that top's energy minus the cell's lowest site's, for a gas that has come to equilibrium among the sites. The gas has to stay whole, with no new covalent bond, though it may bind to a metal's ion, and H₂O, NH₃, HF and H₂ to any cation. Nothing here includes pinholes, cracks, grain boundaries, pores wider than a cell or transport after a reaction, any of which can carry far more in a real film. The potential searched the windows, dropping any hop in which the gas reacts, and it alone shows that a path joins up. DFT converged those of its tops that could be the highest, and their rivals, and then relaxed to both sides of the highest. A ring is a loop of the film's bonds at that top. The gas is followed in straight lines from the top to the minima on both sides, and may cross the smallest ring well before or after the top, which counts only if that ring is still whole. A larger ring is also named if one was found around the gas at the top. A top's lowest vibration is taken for the one along the path, and is left out. The gas's vibrations are harmonic, with the film held. One whose force constant is negative or under 0.05 eV/Å² is listed as soft, and is raised to that wherever it's used. The film's strain energy is that of its atoms as they stand, with the gas taken away, minus the relaxed film's. Two of the film's atoms count as bonded up to 0.33 Å beyond their covalent radii's sum, but not a metal to a metal, Si or Ge, nor two cations that only share an edge. A bond is listed as broken or made only if their distance also changes by more than 0.5 Å.", "cells_with_a_value": 5, "doubts": ["Some of these results are doubtful; see the notes after them."], "median_barrier_to_permeation_eV": {"r²SCAN+rVV10": 2.58, "rev-vdW-DF2": 2.75, "PBE0-D3(BJ)": 2.9, "r²SCAN": 2.96}, "methods_with_dispersion_agree_on_that": {"on_the_sign": true, "spread_eV": 0.32, "as_a_percent_of_r²SCAN+rVV10's": 12}, "median_barrier_to_diffusion_eV": {"r²SCAN+rVV10": 2.47, "rev-vdW-DF2": 2.51, "PBE0-D3(BJ)": 2.56, "r²SCAN": 2.47}, "r²SCAN+rVV10's_medians_with_the_gas's_zero-point_energy_eV": {"permeation": 2.65, "diffusion": 2.47}, "rough_permeability": {"about": "By transition-state theory at each cell's highest top alone: (kT/h) × (q_top/q_gas) × exp(−E/kT) × L²/(3V) ÷ RT. E is the barrier to permeation with no zero-point energy, L the path's repeat and V the cell's volume. q_top is the partition function of the gas's vibrations there, less the lowest, and q_gas the free ideal gas's in a unit volume, both from the bottoms of their wells. Every method takes r²SCAN+rVV10's vibrations. For a dilute gas, the flux through a film is this times the difference in pressure, divided by the thickness. It leaves out other paths and tops, tunnelling, the film's own motion and any change in the film on heating. It's therefore uncertain by a power of ten at best, and by many where the barrier is high, the film is cold or the cells differ.", "median_log10_of_mol_per_m_s_Pa": {"25 °C": {"r²SCAN+rVV10": -60.2, "rev-vdW-DF2": -63.1, "PBE0-D3(BJ)": -65.5, "r²SCAN": -66.5}, "200 °C": {"r²SCAN+rVV10": -43.7, "rev-vdW-DF2": -45.5, "PBE0-D3(BJ)": -47.0, "r²SCAN": -47.7}, "400 °C": {"r²SCAN+rVV10": -35.3, "rev-vdW-DF2": -36.6, "PBE0-D3(BJ)": -37.6, "r²SCAN": -38.0}}, "r²SCAN+rVV10's_in_each_cell": {"25 °C": [-60.2, -81.2, -60.1, -37.8, -73.0], "200 °C": [-43.7, -57.0, -43.6, -29.4, -51.8], "400 °C": [-35.3, -44.7, -35.2, -25.1, -41.0]}}, "by_cell": {"cell 1": {"search": "The potential tried 73 windows and relaxed 89 hops among 47 sites, in 65,736 force calls. The path repeats after 11.3 Å. DFT was run at 2 of its 5 tops, and at 7 of rival paths.", "highest_top": {"energy_above_the_free_gas_eV": {"r²SCAN+rVV10": 2.58, "rev-vdW-DF2": 2.75, "PBE0-D3(BJ)": 2.7, "r²SCAN": 2.93}, "r²SCAN+rVV10": {"it_is": "a converged saddle", "zero-point_energy_above_the_free_gas's_eV": 0.07, "gas's_wavenumbers_per_cm": [250, 270, 300, 360, 2380], "gas's_bonds_Å": [1.12], "nearest_contacts_Å": "N···O 2.38, N···O 2.42, N···O 2.46, N···O 2.49, N···Ta 2.49, N···O 2.51", "gas's_Bader_charge": -0.07, "from_its_centre_to_the_untouched_film's_nearest_atom_Å": 1.48, "film's_largest_move_Å": "O 1.12", "film's_strain_energy_eV": 1.33, "film's_bonds_changed": {"made": {"Ta–O": 1}}, "gas's_atoms_from_its_centre_Å": "N -0.49 0.26 0.08; N 0.49 -0.26 -0.08", "film's_atoms_within_4_Å_of_that_centre": "O 1.28 0.89 1.85; Ta -1.29 -2.10 -0.15; O -0.42 -1.61 -1.86; O -0.97 -1.62 1.68; O 1.08 0.64 -2.29; O 0.04 2.65 -0.35; Ta 0.38 2.51 1.43; O -1.50 1.52 -2.16; O -2.84 -0.79 -0.78; O -1.31 1.98 2.34; Ta 0.19 2.34 -2.45; O 0.10 -3.44 -0.05; Ta 1.17 -1.14 -3.05; O 3.33 -0.92 0.83; O -3.19 0.47 1.75; Ta 2.70 -0.14 2.59; O 1.81 -1.97 2.78"}}, "barrier_to_diffusion_eV": {"r²SCAN+rVV10": 2.47, "rev-vdW-DF2": 2.51, "PBE0-D3(BJ)": 2.48, "r²SCAN": 2.47}, "the_step_across_that_top_in_r²SCAN+rVV10": {"gas's_move_Å": 6.4, "film's_largest_move_Å": 1.1, "smallest_ring_found_that_the_gas_passes_through": "Ta₅O₅", "larger_ring_found_around_the_gas_at_the_top": "Ta₆O₆", "top_above_the_minima_on_its_two_sides,_at_the_relaxations'_settings_eV": [2.5, 0.58]}}, "cell 2": {"search": "The potential tried 73 windows and relaxed 83 hops among 57 sites, in 64,669 force calls. The path repeats after 11.4 Å. DFT was run at 6 of its 10 tops, and at 3 of rival paths.", "highest_top": {"energy_above_the_free_gas_eV": {"r²SCAN+rVV10": 3.81, "rev-vdW-DF2": 3.89, "PBE0-D3(BJ)": 4.0, "r²SCAN": 4.18}, "r²SCAN+rVV10": {"it_is": "a converged saddle", "zero-point_energy_above_the_free_gas's_eV": 0.08, "gas's_wavenumbers_per_cm": [200, 340, 360, 410, 2420], "gas's_bonds_Å": [1.114], "nearest_contacts_Å": "N···O 2.21, N···O 2.35, N···Ta 2.36, N···O 2.43, N···O 2.44, N···Ta 2.49", "gas's_Bader_charge": -0.11, "from_its_centre_to_the_untouched_film's_nearest_atom_Å": 1.58, "film's_largest_move_Å": "O 1.04", "film's_strain_energy_eV": 1.71, "part_of_that_which_stays_once_the_film_is_relaxed_without_the_gas_eV": 0.27, "film's_bonds_changed": {"broken": {"Ta–O": 3}, "made": {"Ta–O": 1}}, "gas's_atoms_from_its_centre_Å": "N -0.55 0.05 0.02; N 0.55 -0.05 -0.02", "film's_atoms_within_4_Å_of_that_centre": "O -0.27 1.39 1.75; O -0.08 -2.39 0.19; O -0.62 -0.40 -2.29; O -0.03 2.45 -0.76; Ta -1.41 1.23 -1.84; O 1.49 -1.07 2.00; O 1.51 -1.87 -1.50; Ta 2.06 -1.97 0.47; O -1.03 -1.32 2.44; Ta -0.51 -2.36 -1.72; Ta 0.16 0.06 2.97; O 3.14 -0.36 -0.08; O 1.83 1.57 -2.09; Ta -0.78 3.15 1.06; O -2.33 2.51 -0.36; O 2.36 2.40 1.10; O -2.38 -2.18 -1.55; O -3.12 0.34 -1.74; Ta 1.94 2.97 -0.70"}}, "barrier_to_diffusion_eV": {"r²SCAN+rVV10": 3.15, "rev-vdW-DF2": 3.05, "PBE0-D3(BJ)": 3.32, "r²SCAN": 3.14}, "the_step_across_that_top_in_r²SCAN+rVV10": {"gas's_move_Å": 3.3, "film's_largest_move_Å": 0.6, "smallest_ring_found_that_the_gas_passes_through": "Ta₅O₅", "top_above_the_minima_on_its_two_sides,_at_the_relaxations'_settings_eV": [2.86, 0.09]}}, "cell 3": {"search": "The potential tried 72 windows and relaxed 66 hops among 46 sites, in 42,932 force calls. The path repeats after 11.6 Å. DFT was run at 4 of its 11 tops, and at 5 of rival paths.", "highest_top": {"energy_above_the_free_gas_eV": {"r²SCAN+rVV10": 2.58, "rev-vdW-DF2": 2.59, "PBE0-D3(BJ)": 2.9, "r²SCAN": 2.96}, "r²SCAN+rVV10": {"it_is": "the highest of a few structures that were relaxed across the path, as no saddle converged near the proposed one", "zero-point_energy_above_the_free_gas's_eV": 0.07, "gas's_wavenumbers_per_cm": [200, 220, 310, 340, 2480], "gas's_bonds_Å": [1.111], "nearest_contacts_Å": "N···O 2.43, N···O 2.47, N···O 2.47, N···Ta 2.52, N···O 2.56, N···O 2.63", "gas's_Bader_charge": -0.06, "from_its_centre_to_the_untouched_film's_nearest_atom_Å": 2.17, "film's_largest_move_Å": "O 1.79", "film's_strain_energy_eV": 1.84, "film's_bonds_changed": "none", "gas's_atoms_from_its_centre_Å": "N -0.30 0.47 0.01; N 0.30 -0.47 -0.01", "film's_atoms_within_4_Å_of_that_centre": "O 0.67 0.41 2.23; O -2.30 -0.50 -1.07; O -0.57 0.55 -2.54; O 2.03 -0.40 -1.76; Ta 1.19 1.16 -2.43; O -2.43 0.02 1.71; Ta 2.12 -2.03 -0.77; O 1.30 2.52 -1.22; O 0.84 -3.02 0.37; Ta -1.11 0.65 2.97; Ta -2.28 1.29 -2.04; O -1.37 2.43 1.95; O -1.80 2.85 -1.25; O 3.24 -1.47 0.66; O 0.87 -2.87 -2.07; Ta -3.75 -0.58 0.34; O -1.80 -3.06 -1.40"}}, "barrier_to_diffusion_eV": {"r²SCAN+rVV10": 2.35, "rev-vdW-DF2": 2.21, "PBE0-D3(BJ)": 2.56, "r²SCAN": 2.38}}, "cell 4": {"search": "The potential tried 71 windows and relaxed 11 hops among 35 sites, in 16,816 force calls. The path repeats after 11.6 Å. DFT was run at 1 of its 3 tops, and at 0 of rival paths.", "highest_top": {"energy_above_the_free_gas_eV": {"r²SCAN+rVV10": 1.29, "rev-vdW-DF2": 1.43, "PBE0-D3(BJ)": 1.47, "r²SCAN": 1.63}, "r²SCAN+rVV10": {"it_is": "a converged saddle", "zero-point_energy_above_the_free_gas's_eV": 0.05, "gas's_wavenumbers_per_cm": [110, 220, 270, 280, 2450], "gas's_bonds_Å": [1.114], "nearest_contacts_Å": "N···O 2.59, N···O 2.61, N···O 2.64, N···O 2.66, N···O 2.68, N···Ta 2.70", "gas's_Bader_charge": -0.07, "from_its_centre_to_the_untouched_film's_nearest_atom_Å": 1.86, "film's_largest_move_Å": "O 0.74", "film's_strain_energy_eV": 0.49, "film's_bonds_changed": "none", "gas's_atoms_from_its_centre_Å": "N 0.30 -0.26 -0.39; N -0.30 0.26 0.39", "film's_atoms_within_4_Å_of_that_centre": "O 0.30 -2.13 1.40; O 1.36 2.16 -0.46; O 2.00 0.49 1.74; O -2.08 -1.51 -0.89; O -2.54 0.92 -0.77; O -0.34 1.00 -2.64; Ta -1.76 -0.31 -2.39; Ta -2.86 -0.52 0.70; Ta 1.42 -1.30 2.56; Ta 2.86 1.44 0.43; O 2.80 0.59 -1.51; Ta 1.41 1.66 -2.39; O -2.36 0.27 2.33; Ta -1.17 -3.26 0.31; O -2.34 -2.19 1.43; O -0.09 -3.29 -1.26; O -0.82 -1.70 -3.16; O 0.38 -0.07 3.72; O -1.04 3.33 -1.43"}}, "barrier_to_diffusion_eV": {"r²SCAN+rVV10": 1.37, "rev-vdW-DF2": 1.36, "PBE0-D3(BJ)": 1.46, "r²SCAN": 1.4}, "the_step_across_that_top_in_r²SCAN+rVV10": {"gas's_move_Å": 5.7, "film's_largest_move_Å": 0.2, "smallest_ring_found_that_the_gas_passes_through": "Ta₅O₅", "top_above_the_minima_on_its_two_sides,_at_the_relaxations'_settings_eV": [1.38, 0.97]}}, "cell 5": {"search": "The potential tried 72 windows and relaxed 26 hops among 40 sites, in 33,851 force calls. The path repeats after 11.2 Å. DFT was run at 1 of its 4 tops, and at 1 of rival paths.", "highest_top": {"energy_above_the_free_gas_eV": {"r²SCAN+rVV10": 3.33, "rev-vdW-DF2": 3.32, "PBE0-D3(BJ)": 3.68, "r²SCAN": 3.71}, "r²SCAN+rVV10": {"it_is": "a converged saddle", "zero-point_energy_above_the_free_gas's_eV": 0.07, "gas's_wavenumbers_per_cm": [210, 310, 350, 360, 2390], "gas's_bonds_Å": [1.12], "nearest_contacts_Å": "N···O 2.41, N···O 2.43, N···O 2.43, N···O 2.44, N···Ta 2.51, N···O 2.57", "gas's_Bader_charge": -0.08, "from_its_centre_to_the_untouched_film's_nearest_atom_Å": 1.31, "film's_largest_move_Å": "O 1.23", "film's_strain_energy_eV": 1.75, "film's_bonds_changed": {"broken": {"Ta–O": 3}, "made": {"Ta–O": 2}}, "gas's_atoms_from_its_centre_Å": "N -0.24 -0.45 0.24; N 0.24 0.45 -0.24", "film's_atoms_within_4_Å_of_that_centre": "O 1.13 0.39 2.07; O -1.60 1.77 0.67; Ta 1.71 -1.32 -1.25; O -1.99 0.36 -1.60; O 0.62 -0.31 -2.52; O 0.03 -2.51 -0.98; O 2.08 -1.67 0.64; Ta -0.24 1.59 2.36; O -2.69 -0.79 0.92; Ta -0.82 0.88 -2.97; O 2.92 0.10 -1.32; Ta -3.23 0.69 -0.12; O 0.58 3.00 1.43; Ta 1.81 -1.40 2.53; O -1.63 0.40 3.00; O -0.11 2.55 -2.38; O 0.28 -2.58 2.62"}}, "barrier_to_diffusion_eV": {"r²SCAN+rVV10": 3.7, "rev-vdW-DF2": 3.62, "PBE0-D3(BJ)": 4.04, "r²SCAN": 3.77}, "the_step_across_that_top_in_r²SCAN+rVV10": {"gas's_move_Å": 5.8, "film's_largest_move_Å": 2.2, "smallest_ring_found_that_the_gas_passes_through": "Ta₅O₅", "top_above_the_minima_on_its_two_sides,_at_the_relaxations'_settings_eV": [1.38, 2.93]}}}, "notes_on_the_results": {"doubts": ["The search in cell 1 stopped at its limit, so a lower path is more likely to have been missed there.", "The relaxations from the two sides of cell 3's highest top ended in about the same place, so DFT hasn't shown what it joins."]}, "run_times": ["r²SCAN+rVV10 relaxation and vibrations of the free gas, in VASP (2 atoms): 443 s on 16 vCPUs (Intel Xeon).", "single points in r²SCAN+rVV10, then rev-vdW-DF2, then r²SCAN, then PBE0-D3(BJ), in VASP, 16 runs (2 to 107 atoms): 156 to 4,769 s each on 16 vCPUs (AMD EPYC, Intel Xeon).", "r²SCAN+rVV10 relaxation of the film alone, in VASP, 10 runs (105 atoms): 457 to 1,635 s each on 16 vCPUs (AMD EPYC, Intel Xeon).", "the search for sites and paths with the learned potential PET-MAD-S 1.6, 5 runs (107 atoms): 2,872 to 10,746 s each on 16 vCPUs (AMD EPYC, Intel Xeon).", "r²SCAN+rVV10 relaxation of the gas at a site, in VASP, 13 runs (107 atoms): 321 to 1,013 s each on 16 vCPUs (AMD EPYC, Intel Xeon).", "r²SCAN+rVV10 search for the saddle at a top, in VASP, 30 runs (107 atoms): 585 to 6,128 s each on 16 vCPUs (AMD EPYC, Intel Xeon).", "r²SCAN+rVV10 relaxations from both sides of the highest top, in VASP, 5 runs (107 atoms): 1,623 to 5,037 s each on 16 vCPUs (AMD EPYC, Intel Xeon).", "single points in r²SCAN+rVV10, in VASP, 10 runs (105 atoms): 426 to 742 s each on 16 vCPUs (AMD EPYC, Intel Xeon).", "r²SCAN+rVV10 vibrations of the gas in the held film, in VASP, 10 runs (107 atoms): 975 to 2,168 s each on 16 vCPUs (AMD EPYC, Intel Xeon)."]}